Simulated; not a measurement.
{"formula": "FeTaMoO6", "space_group": "P4_2nm", "property": "lattice thermal conductivity", "of": {"temperature_K": 600}, "method": {"name": "the phonons' Boltzmann equation with three-phonon, four-phonon and isotope scattering but none by spins, and wave-like tunnelling between branches, on forces from r²SCAN+U", "program": "The DFT code, phono3py 4.13 and FourPhonon 1.3, with our own scripts for the force constants", "known_error": "Our test against measurement left out runs that failed such a check."}, "notes": ["The crystal is taken as perfectly ordered, and any mixing of its elements on one kind of site, as in a solid solution, would usually lower the conductivity, and greatly if their masses differ widely.", "The forces are those of the antiferromagnetic state that was calculated, at 0 K. Heat that the spins carry is left out, and so is their scattering of phonons. That scattering would lower the lattice's part, above all where the spins are disordered. In our test at 300 K, MnF₂, MnO and MnTe, and NiO and Fe₂O₃ with a U, came out at 0.7 to 1.4 times their measured conductivities, but Cr₂O₃ at 3.4 times.", "Wavevectors q are in the reciprocal axes of the conventional cell.", "The values leave out spin–orbit coupling.", "The remaining notes are on the crystal's structure and ground state.", "The gap in r²SCAN+U may be too narrow, but a U on Mo or W can also open a gap in a crystal that is really a metal.", "r²SCAN+U can choose the wrong magnetic order, or give one to a crystal that really has none."], "caution": "Some of these results are doubtful; see the notes after them.", "structure": {"cell": {"a": 4.676, "c": 9.383}, "sites": [["Fe", "2a", 0, 0, 0], ["Ta", "2a", 0, 0, 0.3367], ["Mo", "2a", 0, 0, 0.6649], ["O", "4c", 0.1923, 0.1923, 0.4973], ["O", "4c", 0.2058, 0.2058, 0.8214], ["O", "4c", 0.2139, 0.2139, 0.1789]], "relaxed_in": "r²SCAN+U (U = 2.5 eV on Fe and 2.7 eV on Mo)", "starting_structure": "a calculated one from the Alexandria database"}, "values": {"conductivity_W_per_m_K": null}, "ground_state": {"method": "r²SCAN+U", "program": "dft", "energy_above_hull_meV_per_atom": 51, "magnetic_order": "antiferromagnetic"}, "notes_on_the_results": {"notes": ["Those differ slightly, which adds to the error of any difference between the runs, and can by itself fail a check.", "The conductivity isn't settled, since the fitted force constants miss the cubic forces by 31.1%, where the limit is 25%. That is a failure of the fit, which in a magnet or a metal can come of the electrons changing their state as the atoms move.", "The solution itself came to 2.63 W/(m K), as a mean over directions. That and the figures below may be far off, and count as no values. The force constants were fitted to the forces in 36 randomly displaced supercells, with Born charges found by perturbation theory with PBEsol+U, on the crystal as relaxed in that, with a U of 3.5 eV on Fe and 4.38 eV on Mo.", "By direction, the solution came to 2.94 W/(m K) in the plane of a and b, and 2.01 along c.", "The heat capacity is 3.37 MJ/(m³ K). In displacements as large as classical thermal motion's, the cubic forces are 23% of the harmonic ones. The strongest bonds set that figure, which says little of a loosely held atom. Over all the modes, most of which carry little heat, the phonons' widths are on average 7.1% of their frequencies. Four-phonon collisions make 16% of the scattering of those that carry the heat.", "Half of the heat is carried by phonons below 79 cm⁻¹, and nine tenths below 247, in a spectrum that reaches 845. Half is carried by free paths of over 7.2 nm, in modes that hold 0.65% of the heat capacity. Half is carried by phonons that are faster than 2.9 km/s, and half by those that live longer than 2.3 ps. These medians follow whichever modes still carry the heat, so more scattering can raise them.", "By frequency, in steps of 50 cm⁻¹ from zero, the shares of the heat are 40, 28, 14, 5, 3, 4 and 1%, with 5% above 350. By branch, counted from the lowest at each wavevector, the first 6 carry 18, 14, 23, 8, 13 and 3%, and the other 48 together 21%.", "These are the 8 modes with the largest shares of the heat on this mesh of 405 wavevectors, each with its number of equivalent wavevectors, its frequency, speed and lifetime, and their joint share: branch 3 at q = (1/9, 0, 0), ×4, 48 cm⁻¹, 5.9 km/s, 10 ps, 7.8%; branch 1 at q = (1/9, 0, 0), ×4, 27 cm⁻¹, 3.2 km/s, 23 ps, 5.0%; branch 1 at q = (1/9, 0, 1/5), ×8, 31 cm⁻¹, 2.7 km/s, 14 ps, 3.8%; branch 5 at q = (1/9, 1/9, 1/5), ×8, 91 cm⁻¹, 5.8 km/s, 3.2 ps, 3.5%; branch 3 at q = (0, 0, 1/5), ×2, 46 cm⁻¹, 6.3 km/s, 9.0 ps, 3.4%; branch 2 at q = (1/9, 0, 0), ×4, 40 cm⁻¹, 4.8 km/s, 6.4 ps, 3.2%; branch 2 at q = (1/9, 0, 1/5), ×8, 45 cm⁻¹, 4.0 km/s, 5.0 ps, 2.8%; branch 1 at q = (0, 0, 1/5), ×2, 24 cm⁻¹, 3.2 km/s, 27 ps, 2.5%. The modes nearest Γ also stand for the longer waves that the mesh misses, so their shares, and those of the lowest frequencies, depend on the mesh. The four-phonon rates are sampled at random, so the lifetime and share of a mode that is scattered mostly that way can be far off.", "It would be 14% higher without four-phonon scattering, the same with one isotope of each element, and the same by relaxation times, which treat every collision as resisting the flow. Tunnelling between modes gives 32% of it, or 0.84 W/(m K), which is left out of the shares of the heat above. Our own correction for the longest sound waves, which phono3py's mesh samples poorly, gives 11% of the conductivity. In grains of 100 nm, whose walls scatter every phonon, it is 2.30 W/(m K), or 87% as much. That includes 0.84 W/(m K) of tunnelling, which was calculated again with the walls' scattering added to the modes' widths. Of the heat in those grains, tunnelling aside, half is carried below 89 cm⁻¹ and nine tenths below 272, and the lowest three branches carry 48%. With tunnelling, the conductivity within such a grain is 2.60 W/(m K) along a, 2.60 along b and 1.72 along c. Tunnelling isn't calculated again for the mean values without four-phonon scattering and with one isotope of each element, but is held at 0.84 W/(m K).", "By the fitted force constants, the lowest optical mode at Γ is 61 cm⁻¹, moving the atoms mostly perpendicular to c, with 74% of its kinetic energy on Ta and 19% on Mo; and the lowest mode of the waves that double the cell, at Z, is 45 cm⁻¹, moving the atoms mostly perpendicular to c, with 67% of its kinetic energy on Ta and 19% on Mo. A mode can be low because its atoms are heavy, so these shares needn't show which atom is held most loosely.", "At 600 K its phonons are strongly damped. Heat then also shifts their frequencies, which is left out, and can change the value by a third or more.", "A separate calculation of its harmonic spectrum, by frozen waves, found no imaginary mode at its own wavevectors."]}, "run_times": {"this_property": ["Drawing of randomly displaced supercells: 2 s on 4 vCPUs (AMD EPYC).", "r²SCAN+U single point, 40 runs (spin-polarised): from 71 s (144 atoms, 4 k-points) to 33 min (180 atoms, 12 k-points) on 16 vCPUs, summing to 5.0 h.", "r²SCAN+U single point, with its SCF unconverged, 4 runs (spin-polarised): from 27 min (144 atoms, 4 k-points) to 70 min (144 atoms, 2×2×2 k-mesh) on 16 vCPUs, summing to 3.4 h.", "r²SCAN+U single point, 4 runs (spin-polarised): from 38 min (144 atoms, 4 k-points) to 2.5 h (144 atoms, 2×2×2 k-mesh) on 32 vCPUs, summing to 5.0 h.", "PBEsol+U single point, 2 runs (36 atoms, 32 k-points, spin-polarised): 34 to 53 s each on 4 vCPUs (Intel Xeon).", "PBEsol+U single point (36 atoms, 100 k-points, spin-polarised): 26 s on 16 vCPUs (Intel Xeon).", "PBEsol+U search for the lowest filling of the orbitals (36 atoms, 9 k-points, spin-polarised, light settings): 2.9 min on 4 vCPUs (Intel Xeon).", "PBEsol+U relaxation (36 atoms, 32 k-points, spin-polarised, 7 steps): 38 s on 16 vCPUs (Intel Xeon).", "PBEsol+U single point with band energies, 3 runs (36 atoms, 100 k-points, spin-polarised): from 17 s (bands at 14 k-points) to 63 s (bands at 40 k-points) on 16 vCPUs, summing to 2.2 min.", "PBEsol+U DFPT permittivity and Born charges with their ground state (36 atoms, 75 k-points, 144-point k-mesh for the field's response in a reduced basis, spin-polarised): 21 min on 32 vCPUs (Intel Xeon).", "phono3py and FourPhonon, phonon Boltzmann transport with three-phonon scattering and randomly sampled four-phonon processes, after a fit of force constants to given forces (18 atoms, 405 three-phonon q-points): 2.3 min on 16 vCPUs (AMD EPYC).", "Together these used 309 vCPU-hours."]}}